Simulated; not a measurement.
{"formula": "LiGaO2", "space_group": "Pna2_1", "property": "the elastic constants, and the bulk, shear and Young's moduli", "method": {"name": "small strains, starting from the crystal as relaxed in BEEF-vdW", "program": "VASP 6.6.1", "run_in": "BEEF-vdW", "as_run": ["VASP strained the relaxed crystal, in BEEF-vdW."], "in_general": "The cell is strained slightly along each independent direction, its atoms are relaxed, and the elastic constants are read from the stresses, in the ground state's own method and magnetic order. The moduli are Hill's means for a dense polycrystal at 0 K. They say how a perfect crystal gives at first, and nothing of when it yields or breaks. Our DFT code, VASP or ABINIT gives the forces and stresses, and our own scripts fit the constants to them. Outside our DFT code they also relax the atoms, and they correct VASP's stress for its cutoff."}, "notes": ["VASP strained the relaxed crystal, in BEEF-vdW."], "values": {"bulk_modulus_in_GPa": 87, "shear_modulus_in_GPa": 50, "Young's_modulus_in_GPa": 125}, "structure": {"cell": {"a": 5.477, "b": 6.441, "c": 5.108}, "sites": [["Li", "4a", 0.0825, 0.1246, 0], ["Ga", "4a", 0.0823, 0.6259, -0.0041], ["O", "4a", 0.0702, 0.6139, 0.6271], ["O", "4a", 0.0912, 0.1367, 0.6066]], "relaxed_in": "BEEF-vdW", "starting_structure": "a measured one from the Crystallography Open Database"}, "notes_on_the_results": {"notes": ["Elastic constants in GPa (atoms relaxed under strains of about 1%, x along a and y in the plane of a and b): C₁₁ = 168, C₁₂ = 64.1, C₁₃ = 45.8, C₂₂ = 142, C₂₃ = 45.9, C₃₃ = 160, C₄₄ = 50.1, C₅₅ = 42.4, C₆₆ = 52.4.", "A polycrystal, by Hill's mean: bulk modulus 86.6 GPa, shear modulus 49.6 GPa, Young's modulus 125 GPa, Poisson's ratio 0.26."]}, "run_times": {"this_calculation": ["The learned potential PET-OMat, finite-difference Hessian to precondition DFT's relaxation, 7 runs (16 atoms): 10 to 15 s each on 4 vCPUs (AMD EPYC), summing to 97 s.", "VASP, BEEF-vdW relaxation in a fixed cell for the elastic constants, 7 runs (16 atoms, 96 k-points): from 91 s (2 steps) to 3.1 min (4 steps) on 32 vCPUs, summing to 17 min.", "Together these used 9.1 vCPU-hours."]}}